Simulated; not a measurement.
{"formula": "Ba2Sr3Ge4", "space_group": "P2_1/c", "property": "magnetic ground state among collinear orders", "method": {"name": "r²SCAN", "program": "dft", "known_error": "On metals with no moment on V to Ni or in an f shell in our tests, it told rightly whether a magnet has a net moment or is an antiferromagnet in 4 of 7, gave moments to 7 of 18 that have no magnetic order, and made weak magnets' moments several times too large. Its competing phases and elements may have used any of our builds. Put on one zero, their energies agreed within 0.13 meV per atom in nine of ten, but about one magnetic run in fifty ended in another state."}, "notes": ["The moments are spins alone, and a site's is that within a sphere whose radius is about 0.4 of its atom's shortest bond.", "A label such as Sr1 counts that element's sites, in the structure's order."], "caution": "Some of these results are doubtful; see the notes after them.", "structure": {"cell": {"a": 8.755, "b": 8.502, "c": 8.243, "beta": 103.89}, "sites": [["Ba", "4e", 0.2984, 0.1778, 0.4041], ["Sr", "2a", 0, 0, 0], ["Sr", "4e", 0.2591, 0.6781, 0.244], ["Ge", "4e", 0.0021, 0.6072, 0.8926], ["Ge", "4e", 0.4241, 0.5272, 0.6066]], "relaxed_in": "r²SCAN", "starting_structure": "a calculated one from the Alexandria database"}, "values": {"magnetic_order": "ferromagnetic", "kind_of_order_is_decided_in_this_method": false, "net_moment_μB_per_formula_unit": 1.64, "magnetisation_T": 0.064, "site_moments_μB": {"Ba": 0.05, "Sr1": 0.06, "Sr2": 0.04, "Ge1": 0.07, "Ge2": 0.1}, "spin_polarisation_at_fermi_level_percent": -21, "list_of_orders": [{"order": "parallel spins", "energy_meV_per_magnetic_atom": 0}, {"order": "no moments", "energy_meV_per_magnetic_atom": 10.5}]}, "ground_state": {"method": "r²SCAN", "program": "dft", "energy_above_hull_meV_per_atom": 17}, "notes_on_the_results": {"notes": ["By their coarse meshes of k-points, the list's energies can be several meV off.", "The polarisation is averaged over about 0.1 eV, and is negative since it favours the minority spin.", "The magnetic order is undecided, since a rougher run with opposed spins, which are slight within the atomic spheres, ended near or below parallel spins and wasn't followed up. The values are for the lowest of the other states. DFT often gives a metal weak moments that the real one lacks, so this one's may not be real.", "No state is clearly lower than this one, of those found from seven collinear starts. The list's distances and energies, per magnetic atom, are from rougher runs with fewer k-points, on the structure relaxed from parallel spins. With the two compared states relaxed and with the full k-points, the best other state lies 9.1 meV per magnetic atom higher. Most of the moment lies outside the spheres of the atoms that count as magnetic, so these energies aren't couplings between those atoms' spins. One rougher run, whose opposed spins are slight within the atomic spheres, ended 3.2 meV per magnetic atom above parallel spins, and isn't counted among the other states. So parallel spins may lead by less or not at all. The atoms that count as magnetic here are 1/3 of the Sr and all of the Ge.", "It isn't a half-metal: the majority spin has a gap of 0.87 eV, but the Fermi level lies 0.13 eV below it."]}}